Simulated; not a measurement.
{"step": "Al(N(CH3)2)2(Cp)* → Al(N(CH3)2)2* + (Cp)*", "abbreviations": {"Cp": "cyclopentadienyl, C5H5"}, "face": "γ-TiAl(110)", "about": "Part of a network of reactions for the thermal atomic layer deposition of TiAl on itself. The slab was cut from the crystal at rev-vdW-DF2's lattice (a = 2.808, c = 4.064 Å), and is 8.4 Å thick, with its lowest 57% of atoms held and Al outermost. Its indices are those of the usual four-atom cell, whose a is √2 times that one. In rev-vdW-DF2 it had the lowest surface energy, by only 1 to 3%, of 8 endings of 5 low-index faces that aren't polar, each in its smallest cell, at chemical potentials midway between those of the film's equilibria with its two neighbouring solids. In rev-vdW-DF2's tests of this slab with Cl, CO and an adatom, a finer k-mesh than the energies' moved an energy of adsorption by up to 0.02 eV (1.3%), a wider cell (where the site was the same) by 0.02 eV (1.4%), and more held layers by 0.09 eV (6.0%), where the percentages are of those energies' mean size. The film is taken to be this form of the crystal, though it may grow in another, or be amorphous. The clean slab has no moment in rev-vdW-DF2, but r²SCAN+rVV10 has a magnetic state that is 5 meV an atom lower, which isn't used.", "method": "Plane-wave PAW DFT in our DFT code. rev-vdW-DF2 made the structures and vibrations, from starts that learned potentials proposed, and r²SCAN+rVV10, optB88-vdW and RPBE are single points on those structures. optB88-vdW is close kin to rev-vdW-DF2, so their agreement shows little, and RPBE has no dispersion, so it binds large fragments too weakly. A star marks what is adsorbed. Each fragment is alone in its cell on a clean face, where a film that grows is crowded and rough. Energies are electronic, with no zero-point energy unless they say so. The slab is Al64Ti48, with its lowest 64 atoms held, in a cell of 1.83 nm² by 27.5 Å, with a dipole correction. Its k-mesh is 2×2 shifted for structures and 2×2 shifted for energies, which are extrapolated from a Gaussian smearing of 0.2 eV. Each energy had a search for lower electronic states. rev-vdW-DF2's also tested for a magnet, and the other methods have spin only where it found one. Wavenumbers are with the slab held still, so by the reduced mass the stretch of a bond to one of its atoms is too low, by up to about half where that atom is much the lighter. Reactants and products are each at their lowest found, and apart, from runs that aren't among those timed here. Free molecules and solids were relaxed in rev-vdW-DF2 too, in cells and meshes of their own, and each method has one cutoff for them and the slab. Atoms count as bonded within 1.22 times the sum of their covalent radii plus 0.1 Å, and hollows of different stacking aren't told apart.", "search": "The learned potential PET-MAD began 32 scans, and refined the lowest, which it also tried at 24 other places. Another learned potential climbed from 32 copies of the lowest tops. DFT tried 1 of the lowest paths, and a lower one may exist. Moves between sites and conformers are taken to be faster than the step. One calculator jumped between all these structures, which is the likely cause of any warning on its trajectory's energy.", "known_errors": ["Against 15 barriers of small molecules on Ru, Rh, Ir and NiAl, derived from measurements (three are those of functionals that match molecular beams, one of them RPBE), the mean absolute error was 0.41 eV (46% of the mean size) in rev-vdW-DF2, 0.50 (55%) in r²SCAN+rVV10, 0.35 (39%) in optB88-vdW and 0.16 (18%) in RPBE. On average rev-vdW-DF2 put the 7 from the gas 0.56 eV (77%) too low, the 5 splittings on the surface 0.29 eV (31%) too low and the 3 recombinations 0.28 eV (22%) too high. In rev-vdW-DF2, 29 differences between them of over 0.2 eV (0.87 on average) were 58% off, and 86% had the right sign. So rev-vdW-DF2 missed our pass mark (0.2 eV and 25%, with differences under 50% off and 85% right in sign). RPBE met it. Trends between faces are barely tested. No measured case had a halogen, a precursor or a large ligand, or was on Mo or a silicide.", "In all 26 whole reactions that were checked against tabulated enthalpies (of metal halides, carbonyls and RuO₄), all four methods put the way from the gaseous precursor to the film too far uphill, by a mean 1.6 to 1.9 eV a molecule (47% to 57% of the mean size). Their spread doesn't show this error, and how it's shared among the steps is unknown.", "A random 162 steps were searched again on PET-MAD alone, about three times as hard and from another seed. In rev-vdW-DF2 its top was over 0.1 eV lower (about 14% of a typical barrier) in 24, and that much higher in 11. Only 10 of the lower ones were converged saddles that lead to the products, and those were at most 0.5 eV lower.", "As a test of the program alone, VASP made r²SCAN+rVV10 single points on the same structures for 1099 steps of smaller fragments without spin. Its barriers differed from our DFT code's by a mean 0.004 eV (0.6% of their mean size), and by at most 0.03."], "outcome": "The top is a saddle that was converged on DFT's forces, with a negative curvature along its mode. DFT relaxations from its two sides gave the structures before and after it. Those could stop at 0.05 eV/Å, so either may be a shelf and no true minimum.", "top_above_the_reactants_eV": {"rev-vdW-DF2": 0.28, "r²SCAN+rVV10": 0.33, "optB88-vdW": 0.28, "RPBE": 0.18, "range": "0.15 eV, 56% of their mean size (0.05 eV without RPBE)"}, "top_above_the_free_molecule_eV": {"rev-vdW-DF2": -2.36, "r²SCAN+rVV10": -2.45, "optB88-vdW": -2.39, "RPBE": -0.58, "range": "1.87 eV, 96% of their mean size (0.09 eV without RPBE)", "signs": "agree"}, "reaction_energy_eV": {"rev-vdW-DF2": -0.27, "r²SCAN+rVV10": -0.24, "optB88-vdW": -0.24, "RPBE": -0.64, "range": "0.40 eV, 115% of their mean size (0.03 eV without RPBE)", "signs": "agree"}, "rates": {"about": "By transition-state theory, at kT/h over the highest in free energy of the top and the two sides, with no tunnelling, diffusion or count of equivalent paths. Where two fragments meet, a constant is per site, and is to be multiplied by both coverages. The adsorbate's atoms vibrate harmonically on a rigid slab, with imaginary modes and those under 50 cm⁻¹ raised to that, which understates the entropy of what is loosely bound.", "°C": [200, 300, 400], "forward": {"rev-vdW-DF2_zero_point_change_to_the_top_eV": -0.05, "rev-vdW-DF2_prefactor_over_the_top_at_300_°C_per_s": "4.2e+12", "log10_rate_constant_per_s": {"rev-vdW-DF2": [10.0, 10.5, 10.9], "r²SCAN+rVV10": [9.6, 10.2, 10.6], "optB88-vdW": [10.0, 10.5, 10.9], "RPBE": [11.1, 11.4, 11.6], "range": [1.5, 1.2, 1.0], "range_without_RPBE": [0.4, 0.3, 0.3]}}, "backward": {"rev-vdW-DF2_zero_point_change_to_the_top_eV": 0.01, "rev-vdW-DF2_prefactor_over_the_top_at_300_°C_per_s": "3.2e+11", "log10_rate_constant_per_s": {"rev-vdW-DF2": [5.5, 6.5, 7.2], "r²SCAN+rVV10": [5.3, 6.4, 7.1], "optB88-vdW": [5.8, 6.8, 7.5], "RPBE": [2.6, 4.2, 5.2], "range": [3.2, 2.6, 2.3], "range_without_RPBE": [0.5, 0.4, 0.4]}}, "from_the_gas": {"about": "Of an ideal gas that is trapped at every collision, and then either leaves or takes this step, on 15 sites a nm².", "collisions_per_site_and_s_at_10_Pa": [6000.0, 5500.0, 5000.0], "log10_chance_per_collision": {"rev-vdW-DF2": [0.0, 0.0, 0.0], "r²SCAN+rVV10": [0.0, 0.0, 0.0], "optB88-vdW": [0.0, 0.0, 0.0], "RPBE": [-2.6, -3.5, -4.2], "range": [2.6, 3.5, 4.2], "range_without_RPBE": [0.0, 0.0, 0.0]}}}, "in_rev-vdW-DF2": {"apart": {"Al(N(CH3)2)2(Cp)*": "Al to 2 Al and 1 Ti; N to 1 Al (×2)", "Al(N(CH3)2)2*": "Al to 4 Al and 1 Ti; N to 1 Al (×2)", "(Cp)*": "C to 1 Al (×2)"}, "along_the_path": {"before": {"eV_against_the_top_on_the_structures_mesh": -0.19, "parting_Al1–C24_Å": 2.14, "bonded": "Al to 4 Al and 1 Ti; N to 1 Al (×2)"}, "top": {"eV_against_the_top_on_the_structures_mesh": 0.0, "parting_Al1–C24_Å": 2.58, "bonded": "Al to 4 Al and 1 Ti; N to 1 Al (×2); C to 1 Al"}, "after": {"eV_against_the_top_on_the_structures_mesh": -0.17, "parting_Al1–C24_Å": 3.62, "bonded": "Al to 3 Al and 1 Ti; N to 1 Al (×2); C to 1 Al"}}, "at_the_top": {"bonds_to_the_slab_Å": {"Al1–Al(s)": [2.69, 2.78, 2.93, 3.14], "Al1–Ti(s)": [2.72], "N6–Al(s)": [2.03], "N15–Al(s)": [2.08], "C20–Al(s)": [2.43]}, "own_bonds_Å": {"Al1–N6": 2.02, "C2–N6": 1.48, "N6–C7": 1.48, "Al1–N15": 2.02, "C11–N15": 1.48, "N15–C16": 1.48, "C20–C22": 1.42, "C22–C24": 1.43, "C24–C26": 1.44, "C20–C28": 1.43, "C26–C28": 1.39}, "bader_charge_e": -1.31, "bader_charges_e": {"Al1": 1.21, "C2": 0.3, "N6": -1.5, "C7": 0.29, "C11": 0.3, "N15": -1.48, "C16": 0.3, "C20": -0.3, "C22": -0.11, "C24": -0.27, "C26": -0.06, "C28": -0.06}, "work_function_eV": {"clean": 4.27, "with_it": 3.73}, "d_band_centre_of_the_bonded_atoms_when_clean_eV": 1.13, "largest_move_of_a_slab_atom_Å": 0.23, "wavenumbers_cm-1": "79i 57 72 88 109 120 128 147 154 167 184 186 196 199 225 238 262 275 295 303 335 365 375 398 439 502 514 579 584 663 698 726 774 818 840 858 880 890 986 989 1012 1020 1040 1054 1072 1078 1085 1099 1106 1133 1137 1191 1200 1230 1324 1340 1378 1384 1395 1405 1410 1413 1421 1431 1432 1438 1440 1448 1457 1466 2886 2886 2897 2900 2936 2948 2949 2953 2959 3008 3021 3023 3029 3061 3116 3142 3154", "structure_Å": "Al1 0.00 0.00 1.48; C2 -1.23 -2.45 2.83; H3 -1.32 -2.05 3.86; H4 -2.15 -2.24 2.27; H5 -1.15 -3.55 2.90; N6 -0.05 -1.91 2.13; C7 1.14 -2.48 2.79; H8 2.05 -2.22 2.24; H9 1.23 -2.12 3.84; H10 1.07 -3.58 2.82; C11 1.33 2.26 2.85; H12 0.96 2.12 3.88; H13 0.58 2.83 2.29; H14 2.25 2.88 2.89; N15 1.62 0.96 2.21; C16 2.66 0.31 3.04; H17 3.04 -0.59 2.55; H18 2.27 0.05 4.04; H19 3.51 1.00 3.17; C20 -4.12 1.20 2.51; H21 -5.20 1.05 2.57; C22 -3.18 0.16 2.76; H23 -3.45 -0.89 2.86; C24 -1.91 0.76 3.03; H25 -1.13 0.25 3.61; C26 -2.11 2.18 3.02; H27 -1.36 2.94 3.24; C28 -3.44 2.45 2.71; H29 -3.90 3.43 2.62; Ti(s) -0.12 0.23 -1.23; Al(s) -2.46 -0.55 -0.02; Al(s) -0.12 2.72 -0.09; Al(s) -0.17 -2.34 0.15; Al(s) 2.21 1.13 0.22; Al(s) -4.64 1.14 0.14"}}, "notes": ["Whatever has over nine atoms other than H is in a wider cell than the rest. Each energy is taken against its own cell's clean slab.", "No barrier was sought between the gas and its adsorbed state."], "run_times": ["a search for a fragment's poses with the learned potential PET-MAD (141 atoms): 2,193 s on 16 vCPUs (Intel Xeon).", "a search for a step's saddles with the learned potential PET-MAD (141 atoms): 2,380 s on 16 vCPUs (AMD EPYC).", "rev-vdW-DF2 search for a saddle and its ends in our DFT code, with the learned potential PET-MAD choosing the steps (141 atoms): 1,214 s on 16 vCPUs (AMD EPYC).", "rev-vdW-DF2 relaxation of a slab in our DFT code (112 atoms): 58 s on 16 vCPUs (AMD EPYC).", "rev-vdW-DF2 single point on a slab in our DFT code, with a search for lower electronic states, 3 runs (112 to 141 atoms): 32 to 1,568 s each on 16 vCPUs (AMD EPYC, Intel Xeon).", "r²SCAN+rVV10 single point on a slab in our DFT code, with a search for lower electronic states, 2 runs (112 to 141 atoms): 96 to 145 s each on 16 vCPUs (AMD EPYC).", "optB88-vdW single point on a slab in our DFT code, with a search for lower electronic states, 2 runs (112 to 141 atoms): 53 to 57 s each on 16 vCPUs (AMD EPYC).", "RPBE single point on a slab in our DFT code, with a search for lower electronic states, 2 runs (112 to 141 atoms): 35 to 44 s each on 16 vCPUs (AMD EPYC).", "searches for saddles and their ends with a learned potential, and not DFT (141 atoms): 30 s on one shared H100.", "rev-vdW-DF2 force constants of an adsorbate by finite differences in our DFT code, 5 runs (141 atoms): 951 to 1,428 s each on 16 vCPUs (AMD EPYC, Intel Xeon)."]}